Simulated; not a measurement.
{"formula": "CeNiRhAs2", "space_group": "P4/nmm", "property": "magnetic ordering temperature, exchange couplings and magnons", "method": {"name": "r²SCAN linear response, with a classical Monte Carlo", "program": "The DFT code and UppASD 6.0.2"}, "notes": ["The spins are turned slightly, with all the electrons free to relax, and the energy is mapped on E = −Σ J e·e over pairs of unit vectors, so a positive J favours parallel spins.", "The response is on a k-mesh of 486 points, with 112 empty bands and a smearing of 0.1 eV.", "The Curie–Weiss temperature is much rougher than an ordering temperature, and can have the wrong sign where couplings compete.", "The remaining notes are on the crystal's structure and ground state.", "r²SCAN leaves the 4f electron of trivalent Ce at the Fermi level, which can make an insulator a metal. A partly filled 4f shell has several states in r²SCAN, and a calculation can end in one that is up to 0.1 eV per atom above the lowest.", "r²SCAN can give a metal moments that are too large, or that the real one lacks, and can choose the wrong order."], "caution": "Some of these results are doubtful; see the notes after them.", "values": {"neel_temperature_K": null}, "structure": {"origin_choice": 2, "cell": {"a": 4.29, "c": 9.551}, "sites": [["Ce", "2c", 0.25, 0.25, 0.2438], ["Ni", "2a", 0.75, 0.25, 0], ["Rh", "2c", 0.25, 0.25, 0.6213], ["As", "2b", 0.75, 0.25, 0.5], ["As", "2c", 0.25, 0.25, 0.8789]], "relaxed_in": "r²SCAN", "starting_structure": "a calculated one from the Open Quantum Materials Database"}, "ground_state": {"method": "r²SCAN", "program": "dft", "energy_above_hull_meV_per_atom": 43, "magnetic_order": "antiferromagnetic"}, "notes_on_the_results": {"notes": ["Because of the f moments of Ce, none of the figures below is given as a value.", "In this calculation it is a metal. Its spins are Ce 0.76 μB, with what they induce around them. Spin–orbit coupling is left out, and the functional describes the f moments of Ce badly, so what follows may be far from the truth.", "The chief couplings in meV, each with the first atom's number of such neighbours and how their spins lie: Ce–Ce −1.96 (4 at 4.29 Å, parallel), −1.22 (4 at 5.56 Å, opposed), −0.80 (4 at 5.76 Å, opposed), +1.97 (4 at 6.07 Å, parallel), −0.14 (8 at 9.59 Å, parallel), −0.36 (4 at 10.22 Å, opposed). They are chosen by strength, number and nearness, and the strongest left out is Ce–Ce +0.33 (2 at 9.55 Å, parallel).", "All of one atom's couplings add up to: Ce +9.19 meV. In such a sum each counts as positive where it favours this order. The model fades them out between 7 and 14 Å, and each sum is of the faded ones, though the chief couplings are given whole. In the model, parallel spins lie 9.4 meV per spin above this order, with the structure held.", "Cooled in UppASD, the model ends in a spiral or canted state, 4.1 meV per spin below this order. That gain is 47.3% of the cooled state's energy. In that state the Ce–Ce pairs at 4.29 Å that are parallel in this order have a mean cosine of −1.00, and the Ce–Ce pairs at 5.56 Å that are opposed in this order have a mean cosine of 0.00.", "In a classical Monte Carlo (UppASD) the cooled state orders at 47 K, against 67 K in mean field. That state isn't the collinear order that was calculated. Couplings from small turns may not hold so far from the calculated order, so they suggest only that turning some spins would lower it. Moments this small change their size as they turn, which the model leaves out, so the temperatures may be wrong by a factor of two or more. The Curie–Weiss temperature is −37 K.", "The remaining notes are on the crystal's structure and ground state.", "The crystal lies 43 meV per atom above another structure of this formula, one from OQMD in space group P4/nmm too but with its atoms arranged differently."]}, "run_times": {"this_property": ["r²SCAN single point (10 atoms, 100 k-points, spin-polarised, light settings): 1.8 min on 4 vCPUs (AMD EPYC).", "r²SCAN single point with exchange couplings (10 atoms, 486 k-points, spin-polarised): 12 min on 16 vCPUs (AMD EPYC).", "UppASD, classical Heisenberg Monte Carlo temperature scan with the model's ground state (2 spins and 142 couplings per cell, supercells of some thousands of spins): 35 s on 16 vCPUs (Intel Xeon).", "Together these used 3.4 vCPU-hours."]}}